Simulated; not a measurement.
{"formula": "LiYGa4", "space_group": "P-6m2", "property": "Seebeck coefficient against doping and temperature", "of": {"carriers": "holes"}, "method": {"name": "Boltzmann equation at a constant relaxation time, on HSE06's bands with spin–orbit coupling, as our own script fitted them to its levels and r²SCAN's", "program": "The DFT code and BoltzTraP2 26.3.1", "known_error": "In our tests on five undoped semimetals at 300 K, it had the wrong sign in two, and missed the measured coefficients by 8 to 79 μV/K, while it gave another, Fe₂VAl, a false gap of about 1 eV. In later tests with the DFT code on ScAs and WSi₂, whose bands overlap by over 1 eV, it had the right signs, and missed their small coefficients by up to 7 μV/K. Our only test on a doped crystal whose bands overlap by over 0.1 eV in r²SCAN was Cu₃SbSe₄, which is really a semiconductor, and there it missed measured coefficients by up to 370 μV/K."}, "notes": ["BoltzTraP2 interpolated the bands from 727 k-points that symmetry leaves distinct, and misses further points near the edges by about 3 meV.", "Each mass is that of one parabolic band with as many holes and the same conductivity or Seebeck coefficient. Those are of the holes alone, and count the undoped crystal's own among them.", "The values without an axis are for grains of all orientations side by side.", "While one sign of carrier conducts, the coefficient depends on how the relaxation time changes with energy, and not on its length. The second set of values has scattering in proportion to the density of states, which in doped crystals missed measurements by more, nearly always falling short, and sometimes had the wrong sign. Among undoped semimetals it had the measured sign in CoSi, NbP, NbAs, TaAs and ScAs, but on r²SCAN's bands not in Fe₂VAl.", "Doping only moves the Fermi level in the static crystal's bands, which is crude at 10²¹ per cm³. Phonon drag and polarons are left out, and whether the crystal can be so doped or so heated isn't calculated."], "caution": "Some of these results are doubtful; see the notes after them.", "structure": {"cell": {"a": 4.297, "c": 6.911}, "sites": [["Li", "1a", 0, 0, 0], ["Y", "1b", 0, 0, 0.5], ["Ga", "2h", "1/3", "2/3", 0.1891], ["Ga", "2i", "2/3", "1/3", 0.2769]], "relaxed_in": "r²SCAN", "starting_structure": "a measured one from the Crystallography Open Database"}, "values": {"net_doping_per_cm3": [1e+18, 1e+19, 1e+20, 1e+21], "seebeck_coefficient_microvolt_per_K": {"300 K": [-14, -14, -12, 15], "600 K": [-25, -25, -20, 30], "900 K": [-33, -32, -25, 40]}, "seebeck_coefficient_with_scattering_by_density_of_states_microvolt_per_K": {"300 K": [-2, -2, 1, 1], "600 K": [7, 8, 12, 4], "900 K": [20, 20, 23, 10]}, "seebeck_coefficient_by_axis_microvolt_per_K": {"a": {"300 K": [-11, -11, -9, 15], "600 K": [-21, -21, -16, 29], "900 K": [-29, -28, -21, 39]}, "c": {"300 K": [-22, -22, -21, 16], "600 K": [-36, -36, -32, 32], "900 K": [-43, -42, -36, 43]}}, "conductivity_over_relaxation_time_1e18_per_ohm_m_s": {"300 K": [72, 72, 69, 100], "600 K": [75, 74, 71, 100], "900 K": [79, 79, 76, 100]}, "conductivity_over_relaxation_time_by_axis_1e18_per_ohm_m_s": {"a": {"300 K": [80, 80, 77, 120], "600 K": [83, 82, 80, 120], "900 K": [88, 88, 86, 120]}, "c": {"300 K": [57, 56, 52, 70], "600 K": [58, 58, 54, 70], "900 K": [61, 60, 58, 71]}}, "undoped_seebeck_coefficient_microvolt_per_K": {"300 K": -14, "600 K": -25, "900 K": -33}, "undoped_seebeck_coefficient_with_scattering_by_density_of_states_microvolt_per_K": {"300 K": -2, "600 K": 7, "900 K": 20}, "undoped_seebeck_coefficient_by_axis_microvolt_per_K": {"a": {"300 K": -11, "600 K": -21, "900 K": -29}, "c": {"300 K": -22, "600 K": -36, "900 K": -43}}, "undoped_conductivity_over_relaxation_time_1e18_per_ohm_m_s": {"300 K": 72, "600 K": 75, "900 K": 79}, "undoped_conductivity_over_relaxation_time_by_axis_1e18_per_ohm_m_s": {"a": {"300 K": 80, "600 K": 83, "900 K": 88}, "c": {"300 K": 57, "600 K": 58, "900 K": 61}}, "undoped_carriers_of_each_sign_per_cm3": {"300 K": 2.6e+20, "600 K": 2.8e+20, "900 K": 3.1e+20}, "fermi_level_below_the_valence_band_top_eV": {"300 K": [0.56, 0.57, 0.59, 0.94], "600 K": [0.57, 0.57, 0.6, 0.93], "900 K": [0.58, 0.59, 0.61, 0.93]}, "conductivity_mass_in_electron_masses": {"300 K": [0.2, 0.2, 0.2, 0.28], "600 K": [0.2, 0.2, 0.21, 0.28], "900 K": [0.21, 0.21, 0.22, 0.29]}, "seebeck_mass_in_electron_masses": {"300 K": [0.35, 0.35, 0.36, 0.51], "600 K": [0.35, 0.36, 0.37, 0.51], "900 K": [0.37, 0.37, 0.38, 0.51]}, "highest_power_factor_over_relaxation_time_1e10_W_per_m_K2_s": {"300 K": 2.4, "600 K": 8.7, "900 K": 16}, "doping_at_that_power_factor_per_cm3": {"300 K": 9e+20, "600 K": 1e+21, "900 K": 1e+21}, "seebeck_coefficient_at_that_power_factor_microvolt_per_K": {"300 K": 16, "600 K": 30, "900 K": 40}, "overlap_of_these_bands_eV": 0.75}, "ground_state": {"method": "r²SCAN", "program": "dft", "energy_above_hull_meV_per_atom": 0, "magnetic_order": "none"}, "notes_on_the_results": {"notes": ["The bands are r²SCAN's, corrected by a fit to HSE06's own levels at 70 k-points. Near the edges the fit misses a point that is left out of it by about 18 meV, on average.", "The bands have an overlap of 0.75 eV, against an overlap of 0.66 eV in r²SCAN with spin–orbit coupling. A narrow gap or an overlap can change much with the method, and these results with it.", "Within 0.3 eV of their top, the valence bands have maxima at Γ (one valley) and at Γ (one valley, 0.12 eV lower).", "If the real crystal has a gap, even HSE06 may leave it too narrow or closed, since the structure was relaxed without one, which can move the bonds that set it.", "The undoped crystal's own electrons and holes change the coefficient by 10 μV/K or more up to 10²⁰ per cm³ at 300 K, up to 10²⁰ at 600 K and up to 10²⁰ at 900 K, and the second set's often at heavier doping and lower temperature too. Those values, of which some even have their sign reversed, hang on the overlap, and on giving electrons and holes the same relaxation time.", "The undoped values hang on the overlap, and the coefficient above all on the assumption that electrons and holes have the same relaxation time. At 600 and 900 K the two sets disagree even in its sign, so the bands alone don't settle it.", "The highest power factor is sought among the dopings of 10¹⁷ to 10²¹ per cm³ that give the coefficient the carriers' own sign, and leave the Fermi level within 0.5 eV of the overlap. At 600 and 900 K it is still rising at one of those limits. At 300, 600 and 900 K its coefficient is under 100 μV/K in size, so the carriers' own conduction of heat would leave a poor thermoelectric."]}, "run_times": {"this_property": ["r²SCAN+SOC single point with band energies, 11 runs (6 atoms, 600 k-points): from 8 s (bands at 10 k-points) to 21 s (bands at 111 k-points) on 16 vCPUs (AMD EPYC), summing to 2.7 min.", "Gaussian-process model of a hybrid's correction to the bands, 5 runs: 2 to 4 s each on 4 vCPUs (Intel Xeon), summing to 16 s.", "HSE06+SOC single point with band energies, 4 runs (6 atoms, 75 k-points, light settings): from 86 s (bands at 14 k-points) to 1.9 min (bands at 18 k-points) on 16 vCPUs (AMD EPYC), summing to 6.3 min.", "BoltzTraP2, band interpolation and Boltzmann transport (6 atoms, 16 bands, 727 irreducible k-points): 66 s on 4 vCPUs (Intel Xeon).", "BoltzTraP2, band interpolation and search for valleys (6 atoms, 16 bands, 727 irreducible k-points): 41 s on 4 vCPUs (Intel Xeon).", "Together these used 2.5 vCPU-hours."]}}